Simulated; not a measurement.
{"subject": "InGaZnO₄ with Ti on 4% of the Ga sites (4.9×10²⁰ cm⁻³)", "series": ["Dopants on 4% of the Ga sites of InGaZnO₄ (4.9×10²⁰ cm⁻³)", "Ti on Ga in InGaZnO₄"], "host": {"name": "InGaZnO₄", "space_group": "R3m", "conventional_vectors_ang": {"a": [-1.655, 2.867, 0.0], "b": [3.311, 0.0, 0.0], "c": [0.0, 0.0, -25.765]}, "about": "Its lattice was relaxed beforehand in our DFT code, with r²SCAN. It's a crystal with its Ga and Zn in separate layers. Real IGZO has those mixed, and in transistors is mostly amorphous.", "conduction_edge_at": "Γ", "valence_edge_at": "0.33 of the way from Γ to Z"}, "cell": {"about": "One neutral dopant in a periodic cell with the undoped lattice, so the dopants form an ordered array, all of them substitutional, with no pairs, clusters or compensating defects. It doesn't show whether so much can be dissolved, or how much of it would be active in a real sample. In particular, one neutral dopant can't form a negative DX centre by taking another's electron.", "formula": "Zn25In25Ga24O100Ti", "nearest_dopants_apart_ang": 12.8, "vectors_ang": [[0.0, -9.557, -8.588], [8.277, -4.779, 8.588], [-8.277, -4.779, 8.588]]}, "structure": {"method": "r²SCAN in VASP 6.6.1 (our patched build), on a k-mesh of 3×3×3, through Γ, with our own optimiser. PBEsol first relaxed 6 starts with no symmetry in a cell of 63 atoms: the dopant on its site, with its neighbours moved out or in, with a bond broken in either of two ways, and shaken. r²SCAN then relaxed the lowest few there, each with the symmetry that it nearly had, and the best once more with no symmetry and a bond stretched. The lowest, and up to three others that might be lower at this concentration, were then relaxed in this cell. A form with less symmetry is taken only if it's lower by about 0.03 eV. In r²SCAN, a dopant whose valence differs from the replaced atom's began with a moment, and unless one is given lost it, or was lower without it. A hybrid's own relaxation, which wasn't run, might trap a carrier that this leaves free.", "site": "Ga site, beside 5 O", "point_group": "3m", "keeps_the_site's_symmetry": true, "dopant's_move_ang": 0.01, "bonds_ang": ["O 1.868", "O 1.868", "O 1.868", "O 1.953", "O 1.975"], "the_replaced_atom's_bonds_ang": ["O 1.911", "O 1.911", "O 1.911", "O 1.954", "O 1.971"], "atoms_near_the_dopant_ang": ["Ti 0.000 0.000 0.000", "O -1.618 0.934 -0.007", "O 1.618 0.934 -0.007", "O 0.000 -1.868 -0.007", "O 0.000 0.000 1.952", "O 0.000 0.000 -1.975", "Zn -1.673 0.966 -2.587", "Zn 1.673 0.966 -2.587", "Zn 0.000 -1.932 -2.587", "Ga 3.338 -0.011 0.002", "Ga 1.679 -2.886 0.002", "Ga -3.339 -0.011 0.002", "Ga -1.679 -2.886 0.002", "Ga 1.660 2.897 0.002", "Ga -1.660 2.897 0.002", "In 0.000 -1.924 3.066", "In -1.666 0.962 3.066", "In 1.666 0.962 3.066", "O 3.294 0.010 1.944", "O -3.294 0.010 1.944", "O -1.638 -2.857 1.944", "O 1.638 -2.857 1.944", "O 1.655 2.848 1.944", "O -1.655 2.848 1.944", "O 3.291 0.010 -1.959", "O -3.292 0.010 -1.959", "O -3.317 -1.915 -0.021", "O -1.637 -2.855 -1.959", "O 1.637 -2.855 -1.959", "O 3.317 -1.915 -0.021", "O 0.000 3.830 -0.021", "O 1.654 2.846 -1.959", "O -1.654 2.846 -1.959"]}, "lattice_strain": {"method": "r²SCAN in VASP 6.6.1 (our patched build): the doped cell's stress, less the undoped cell's and corrected for the plane waves' cutoff and the forces left on its atoms, over the host's stiffness. This is the strain that would free the cell, to first order, averaged over the dopant's orientations. It includes the free carriers' own effect. The bands below are at the undoped lattice, and the gap's further change is the undoped host's under this strain, in r²SCAN.", "known_error": "Against measured lattices, for 17 dopants in Si, Ge, diamond, GaAs, GaSb and two oxides, the median error in the strain over the dopants' density was 0.25 Å³, or 9%, with every sign right, which passed our check. In those oxides, Nb's in SrTiO₃ was 1% too large, and Sn's in In₂O₃ 37% too small. It has no layered host.", "mean_linear_strain_percent": 0.112, "by_axis_percent": {"across c": 0.121, "along c": 0.092}, "linear_strain_over_the_dopants'_density_ang3": 2.27, "gap's_further_change_eV": -0.012}, "bands": {"method": "Each method is a self-consistent run in VASP 6.6.1 (our patched build) on the structure above, with a Gaussian smearing of 0.08 eV and no spin–orbit coupling. Our own script unfolds its orbitals by projecting them on the host's Bloch states. A doped cell's band edge is where most of the weight of the host's edge state has gone, so the dopant's own states may lie in the gap beyond it. Where the dopant splits degenerate states, an edge or valley is the mean of those that fold onto one k-point of the cell. Changes are from the same cell with no dopant, and an edge's own shift is against the mean potential at the cores of the host's atoms beyond the dopant's neighbours. A share on an atom is that of the weight within all the atoms' spheres. Carriers count as free where over half of their orbital (or 35%, if that gives a whole number of them) lies on the host's few states nearest the edge, or nearly all on its nearest dozen, and the edge itself holds some. Two filled orbitals that share one such state evenly count as one. The plane waves reach 430 eV, with the PAW files Ga_d_GW, In_d_GW, O_GW, Ti_sv and Zn_GW. The undoped host's Fermi surface for that many carriers comes from fine k-meshes of its primitive cell, in the same method, at 0 K, and gives the rigid bands' values. The unfolded band's shift and slope at one pair of k-points then give the values with the dopant, and those with the same carriers in a uniform background in its place. Those points lie away from the array's Bragg planes, on HSE06's surface for the nearest of 0.5, 1, 2 or 3 carriers in the cell. An ordered array also slows an orbital just by mixing in the host's states that it folds nearby, as a random alloy wouldn't. So the slope is divided by that which the same mixture of up to 14 of the nearest would have in the rigid bands. The Fermi level and the edges keep the array's repulsion between those states, except among nearly level ones, whose mean is taken. The optical mass is ne²/ε₀ωp², with ωp unscreened, so a measured plasma edge lies lower by about √ε∞. It has no enhancement by phonons. None of these functionals has the carriers' dynamical screening, which narrows a real doped crystal's gap, and only the hybrid has part of their exchange. The absorption edge is the lowest vertical transition that the carriers don't block, whether or not it's allowed, with no excitons or band tails. The band that holds no carriers is taken to shift as its edge does. The array folds host states near the conduction edge onto each other, and the dopant's self-consistent potential mixes them. The scattering potential is the root-mean-square matrix element between those that first become nearly level, about 0.80 eV from the edge and 0.50 Å⁻¹ apart, times the cell's volume. Where a second band is nearly level at the same wavevector, the mean includes the element with it too, which may be zero by symmetry. In the Born approximation the rate of scattering between them goes as its square. It isn't a mobility, and says nothing of scattering between other states. It's left out where the dopant mixes them strongly with further levels. Levels are from the doped cell's valence edge, and their ranges are over the k-points that were run. The dopant's own are the states with over a quarter of their weight on it, within the energies that were looked at.", "known_error": "The masses missed our check against measured plasma energies: for 10 pairs of host and dopant, HSE06's median error was 32%, and the meta-GGAs' 19 to 34%. In HSE06, Mo in In₂O₃ got no mass, and counts as a miss. P in Ge was within 1%, Sn in In₂O₃ about 10% too light, C in GaAs 45% too heavy, and Nb in SrTiO₃ 65% too light. Two labs' masses for Al in ZnO themselves differ by a factor of 1.8. The rise of the absorption edge, or of the Fermi level over the valence edge, missed our check: for 10 donors in oxides and GaN, HSE06's was always above the measured one, by a median of 0.24 eV, or 82%, and the meta-GGAs' by 0.23 to 0.29 eV. It had the right order in 39 of the 41 pairs of one lab's samples that differ by over 0.05 eV. The gap's narrowing by carriers missed our check: for Si in β-Ga₂O₃ and Zn in GaAs, HSE06 gave only about 12% of that inferred from measurements, and the meta-GGAs about 5%. In our tests on F in ZnO and Al in Si, a cutoff of 620 eV with finer grids moved the meta-GGAs' change of gap, Fermi level and mass by at most 1%. For Al in 54 atoms of Si, a finer k-mesh moved HSE06's by 3%, 1% and under 1%. The array's shape matters. For 147 dopants in two shapes of cell, scaled to one concentration, r²SCAN's change of gap differed by a median of 0.012 eV (28% of it), and for one in ten by over 0.04 eV, or more than its own size. Between two shapes of cell, for 120 donors and acceptors in r²SCAN, the dopant's effect on the Fermi level differed by a median of 0.006 eV (2% of its depth), and for one in ten by over 0.04 eV (9%). Its effect on the mass differed by under 4% of the mass for nine in ten.", "r²SCAN, a meta-GGA": {"k_mesh": "3×3×3, through Γ", "spin": "It was run without spin.", "outcome": "Each dopant gives 1 free electron to the host's conduction band, or 4.9×10²⁰ cm⁻³.", "undoped_gap_eV": 1.749, "gap_change_eV": 0.043, "conduction_edge": {"shift_eV": 0.024, "weight_kept_percent": 99, "on_the_dopant_percent": 0.3}, "valence_edge": {"shift_eV": -0.019, "weight_kept_percent": 96, "on_the_dopant_percent": 0.1}, "free_electrons": {"with_the_dopant": {"fermi_level_above_the_conduction_edge_eV": 0.771, "fermi_level_above_the_valence_edge_eV": 2.563, "absorption_edge's_rise_eV": 0.816, "optical_mass_in_electron_masses": 0.36, "unscreened_plasma_energy_eV": 1.37}, "undoped_in_a_uniform_background": {"gap_change_eV": -0.001, "fermi_level_above_the_conduction_edge_eV": 0.789, "absorption_edge's_rise_eV": 0.791, "optical_mass_in_electron_masses": 0.353, "unscreened_plasma_energy_eV": 1.38}, "undoped_with_rigid_bands": {"fermi_level_above_the_conduction_edge_eV": 0.788, "absorption_edge's_rise_eV": 0.79, "optical_mass_in_electron_masses": 0.354, "optical_mass_by_axis": {"across c": 0.354, "along c": 0.354}, "unscreened_plasma_energy_eV": 1.38, "states_at_the_fermi_level_per_eV_cm3": 1.1e+21}}, "band_at_the_fermi_surface": {"slope_over_the_undoped_band's": 0.98, "with_only_the_seven_nearest_put_down_to_the_array": 0.98, "with_the_array's_own_slowing": 0.98, "weight_kept_percent": 99, "on_the_dopant_percent": 0.2, "on_the_replaced_atom_when_undoped_percent": 0.6}, "scattering_potential_for_electrons_eV_ang3": 44.0, "dopant's_own_levels": [{"shell": "d", "lies": "in the conduction band", "mean_eV": 3.44, "range_eV": [3.12, 3.81], "filled_percent": 0, "on_the_dopant_percent": 68}], "energies_looked_at_eV": [-1.2, 5.3]}, "TASK, a meta-GGA made for band gaps": {"k_mesh": "3×3×3, through Γ", "spin": "It was run without spin.", "outcome": "Each dopant gives 1 free electron to the host's conduction band, or 4.9×10²⁰ cm⁻³.", "undoped_gap_eV": 2.669, "gap_change_eV": 0.031, "conduction_edge": {"shift_eV": 0.006, "weight_kept_percent": 99, "on_the_dopant_percent": 0.3}, "valence_edge": {"shift_eV": -0.025, "weight_kept_percent": 96, "on_the_dopant_percent": 0.1}, "free_electrons": {"with_the_dopant": {"fermi_level_above_the_conduction_edge_eV": 0.703, "fermi_level_above_the_valence_edge_eV": 3.402, "absorption_edge's_rise_eV": 0.736, "optical_mass_in_electron_masses": 0.375, "unscreened_plasma_energy_eV": 1.34}, "undoped_in_a_uniform_background": {"gap_change_eV": -0.011, "fermi_level_above_the_conduction_edge_eV": 0.718, "absorption_edge's_rise_eV": 0.709, "optical_mass_in_electron_masses": 0.367, "unscreened_plasma_energy_eV": 1.36}, "undoped_with_rigid_bands": {"fermi_level_above_the_conduction_edge_eV": 0.714, "absorption_edge's_rise_eV": 0.716, "optical_mass_in_electron_masses": 0.369, "optical_mass_by_axis": {"across c": 0.366, "along c": 0.375}, "unscreened_plasma_energy_eV": 1.35, "states_at_the_fermi_level_per_eV_cm3": 1.2e+21}}, "band_at_the_fermi_surface": {"slope_over_the_undoped_band's": 0.98, "with_only_the_seven_nearest_put_down_to_the_array": 0.98, "with_the_array's_own_slowing": 0.98, "weight_kept_percent": 99, "on_the_dopant_percent": 0.5, "mostly_in_its_shell": "d", "on_the_replaced_atom_when_undoped_percent": 0.8}, "scattering_potential_for_electrons_eV_ang3": 39.0, "dopant's_own_levels": [{"shell": "d", "lies": "in the conduction band", "mean_eV": 3.5, "range_eV": [3.5, 3.51], "filled_percent": 0, "on_the_dopant_percent": 86}, {"shell": "d", "lies": "in the conduction band", "mean_eV": 4.1, "range_eV": [3.99, 4.35], "filled_percent": 0, "on_the_dopant_percent": 67}], "energies_looked_at_eV": [-1.2, 6.2]}, "LAK, a meta-GGA made for gaps and bonding": {"k_mesh": "3×3×3, through Γ", "spin": "It was run without spin.", "outcome": "Each dopant gives 1 free electron to the host's conduction band, or 4.9×10²⁰ cm⁻³.", "undoped_gap_eV": 1.98, "gap_change_eV": 0.047, "conduction_edge": {"shift_eV": 0.027, "weight_kept_percent": 99, "on_the_dopant_percent": 0.3}, "valence_edge": {"shift_eV": -0.02, "weight_kept_percent": 96, "on_the_dopant_percent": 0.1}, "free_electrons": {"with_the_dopant": {"fermi_level_above_the_conduction_edge_eV": 0.746, "fermi_level_above_the_valence_edge_eV": 2.773, "absorption_edge's_rise_eV": 0.795, "optical_mass_in_electron_masses": 0.366, "unscreened_plasma_energy_eV": 1.36}, "undoped_in_a_uniform_background": {"gap_change_eV": 0.006, "fermi_level_above_the_conduction_edge_eV": 0.763, "absorption_edge's_rise_eV": 0.771, "optical_mass_in_electron_masses": 0.358, "unscreened_plasma_energy_eV": 1.37}, "undoped_with_rigid_bands": {"fermi_level_above_the_conduction_edge_eV": 0.762, "absorption_edge's_rise_eV": 0.764, "optical_mass_in_electron_masses": 0.359, "optical_mass_by_axis": {"across c": 0.357, "along c": 0.361}, "unscreened_plasma_energy_eV": 1.37, "states_at_the_fermi_level_per_eV_cm3": 1.2e+21}}, "band_at_the_fermi_surface": {"slope_over_the_undoped_band's": 0.98, "with_only_the_seven_nearest_put_down_to_the_array": 0.98, "with_the_array's_own_slowing": 0.98, "weight_kept_percent": 99, "on_the_dopant_percent": 0.3, "on_the_replaced_atom_when_undoped_percent": 0.7}, "scattering_potential_for_electrons_eV_ang3": 41.0, "dopant's_own_levels": [{"shell": "d", "lies": "in the conduction band", "mean_eV": 3.52, "range_eV": [3.28, 3.92], "filled_percent": 0, "on_the_dopant_percent": 67}], "energies_looked_at_eV": [-1.2, 5.5]}, "no_result": {"HSE06": "It wasn't run in this cell."}, "agreement": "The methods agree on the number of free carriers. At the undoped lattice the gap widens in r²SCAN, TASK and LAK. Against the rigid bands', the optical mass changes by no more than 8% in r²SCAN, TASK and LAK."}, "run_times": ["PBEsol relaxation of a doped cell in VASP, 6 runs (63 atoms): 446 to 1,532 s each on 8 vCPUs (AMD EPYC).", "r²SCAN relaxation of a doped cell in VASP, 6 runs (63 to 175 atoms): 1,232 to 9,959 s each on 32 vCPUs (AMD EPYC).", "r²SCAN bands of the doped cell in VASP (175 atoms): 6,540 s on 32 vCPUs (AMD EPYC).", "r²SCAN bands of the undoped cell in VASP (175 atoms): 2,347 s on 32 vCPUs (AMD EPYC).", "r²SCAN bands of the undoped cell with carriers in a uniform background in VASP (175 atoms): 4,016 s on 32 vCPUs (Intel Xeon).", "TASK bands of the doped cell in VASP (175 atoms): 8,511 s on 32 vCPUs (Intel Xeon).", "TASK bands of the undoped cell in VASP (175 atoms): 14,621 s on 32 vCPUs (AMD EPYC).", "TASK bands of the undoped cell with carriers in a uniform background in VASP (175 atoms): 7,512 s on 32 vCPUs (AMD EPYC).", "LAK bands of the doped cell in VASP (175 atoms): 5,000 s on 32 vCPUs (AMD EPYC).", "LAK bands of the undoped cell in VASP (175 atoms): 4,769 s on 32 vCPUs (AMD EPYC).", "LAK bands of the undoped cell with carriers in a uniform background in VASP (175 atoms): 3,983 s on 32 vCPUs (AMD EPYC).", "r²SCAN stress of the doped cell in VASP (175 atoms): 7,108 s on 32 vCPUs (Intel Xeon).", "r²SCAN stress of the undoped cell in VASP (175 atoms): 6,287 s on 32 vCPUs (AMD EPYC)."]}